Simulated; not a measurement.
{"subject": "SnO₂ with Cl on 2.08% of the O sites (1.1×10²¹ cm⁻³)", "series": ["Dopants on 2.08% of the O sites of SnO₂ (1.1×10²¹ cm⁻³)", "Cl on O in SnO₂"], "host": {"name": "SnO₂", "space_group": "P4_2/mnm", "conventional_vectors_ang": {"a": [4.759, 0.0, 0.0], "b": [0.0, 4.759, 0.0], "c": [0.0, 0.0, 3.201]}, "about": "Its lattice was relaxed beforehand in our DFT code, with r²SCAN.", "conduction_edge_at": "Γ", "valence_edge_at": "Γ"}, "cell": {"about": "One neutral dopant in a periodic cell with the undoped lattice, so the dopants form an ordered array, all of them substitutional, with no pairs, clusters or compensating defects. It doesn't show whether so much can be dissolved, or how much of it would be active in a real sample. In particular, one neutral dopant can't form a negative DX centre by taking another's electron.", "formula": "Sn24O47Cl", "nearest_dopants_apart_ang": 9.5, "vectors_ang": [[0.0, 9.519, 0.0], [-9.519, 0.0, 0.0], [4.759, 4.759, 9.603]]}, "structure": {"method": "r²SCAN in VASP 6.6.1 (our patched build), on a k-mesh of 3×3×3, through Γ, with our own optimiser. PBEsol first relaxed 6 starts with no symmetry in a cell of 72 atoms: the dopant on its site, with its neighbours moved out or in, with a bond broken in either of two ways, and shaken. r²SCAN then relaxed the lowest few there, each with the symmetry that it nearly had, and the best once more with no symmetry and a bond stretched. A form with less symmetry is taken only if it's lower by about 0.03 eV. In r²SCAN, a dopant whose valence differs from the replaced atom's began with a moment, and unless one is given lost it, or was lower without it. A hybrid's own relaxation, which wasn't run, might trap a carrier that this leaves free.", "site": "O site, beside 3 Sn", "point_group": "mm2", "keeps_the_site's_symmetry": true, "dopant's_move_ang": 0.08, "bonds_ang": ["Sn 2.338", "Sn 2.398", "Sn 2.398"], "the_replaced_atom's_bonds_ang": ["Sn 2.058", "Sn 2.067", "Sn 2.067"], "atoms_near_the_dopant_ang": ["Cl 0.000 0.000 0.000", "Sn -1.653 -1.653 0.000", "Sn 1.158 1.158 1.751", "Sn 1.158 1.158 -1.751", "O 1.925 1.925 0.000", "O -2.385 -0.540 1.581", "O -2.385 -0.540 -1.581", "O -0.540 -2.385 1.581", "O -0.540 -2.385 -1.581", "O -0.412 2.471 1.613", "O 2.471 -0.412 1.613", "O -0.412 2.470 -1.613", "O 2.470 -0.413 -1.613", "O 0.096 0.096 -3.183", "O 0.096 0.096 3.183", "O -2.831 1.887 0.000", "O 1.887 -2.831 0.000", "Sn 3.359 -1.395 0.000", "Sn -1.394 3.359 0.000", "Sn -1.384 -1.384 -3.181", "Sn -1.384 -1.384 3.181"], "other_forms": [{"energy_over_it_eV": 0.0, "site": "O site, beside 3 Sn", "point_group": "m", "keeps_the_site's_symmetry": false, "dopant's_move_ang": 0.26, "bonds_ang": ["Sn 2.343", "Sn 2.405", "Sn 2.405"]}], "notes": ["Another site or form lies close, and the other methods might prefer it."]}, "lattice_strain": {"method": "r²SCAN in VASP 6.6.1 (our patched build): the doped cell's stress, less the undoped cell's and corrected for the plane waves' cutoff and the forces left on its atoms, over the host's stiffness. This is the strain that would free the cell, to first order, averaged over the dopant's orientations. It includes the free carriers' own effect. The bands below are at the undoped lattice, and the gap's further change is the undoped host's under this strain, in r²SCAN.", "known_error": "Against measured lattices, for 17 dopants in Si, Ge, diamond, GaAs, GaSb and two oxides, the median error in the strain over the dopants' density was 0.25 Å³, or 9%, with every sign right, which passed our check. In those oxides, Nb's in SrTiO₃ was 1% too large, and Sn's in In₂O₃ 37% too small. It has no layered host.", "mean_linear_strain_percent": 0.739, "by_axis_percent": {"across c": 0.799, "along c": 0.617}, "linear_strain_over_the_dopants'_density_ang3": 6.43, "gap's_further_change_eV": -0.252}, "bands": {"method": "Each method is a self-consistent run in VASP 6.6.1 (our patched build) on the structure above, with a Gaussian smearing of 0.08 eV and no spin–orbit coupling. Our own script unfolds its orbitals by projecting them on the host's Bloch states. A doped cell's band edge is where most of the weight of the host's edge state has gone, so the dopant's own states may lie in the gap beyond it. Where the dopant splits degenerate states, an edge or valley is the mean of those that fold onto one k-point of the cell. Changes are from the same cell with no dopant, and an edge's own shift is against the mean potential at the cores of the host's atoms beyond the dopant's neighbours. A share on an atom is that of the weight within all the atoms' spheres. Carriers count as free where over half of their orbital (or 35%, if that gives a whole number of them) lies on the host's few states nearest the edge, or nearly all on its nearest dozen, and the edge itself holds some. Two filled orbitals that share one such state evenly count as one. The plane waves reach 430 eV, with the PAW files Cl_GW, O_GW and Sn_d. The undoped host's Fermi surface for that many carriers comes from fine k-meshes of its primitive cell, in the same method, at 0 K, and gives the rigid bands' values. The unfolded band's shift and slope at one pair of k-points then give the values with the dopant, and those with the same carriers in a uniform background in its place. Those points lie away from the array's Bragg planes, on HSE06's surface for the nearest of 0.5, 1, 2 or 3 carriers in the cell. An ordered array also slows an orbital just by mixing in the host's states that it folds nearby, as a random alloy wouldn't. So the slope is divided by that which the same mixture of up to 14 of the nearest would have in the rigid bands. The Fermi level and the edges keep the array's repulsion between those states, except among nearly level ones, whose mean is taken. The optical mass is ne²/ε₀ωp², with ωp unscreened, so a measured plasma edge lies lower by about √ε∞. It has no enhancement by phonons. None of these functionals has the carriers' dynamical screening, which narrows a real doped crystal's gap, and only the hybrid has part of their exchange. The absorption edge is the lowest vertical transition that the carriers don't block, whether or not it's allowed, with no excitons or band tails. The band that holds no carriers is taken to shift as its edge does. The array folds host states near the conduction edge onto each other, and the dopant's self-consistent potential mixes them. The scattering potential is the root-mean-square matrix element between those that first become nearly level, about 1.50 eV from the edge and 0.65 Å⁻¹ apart, times the cell's volume. Where a second band is nearly level at the same wavevector, the mean includes the element with it too, which may be zero by symmetry. In the Born approximation the rate of scattering between them goes as its square. It isn't a mobility, and says nothing of scattering between other states. It's left out where the dopant mixes them strongly with further levels.", "known_error": "The masses missed our check against measured plasma energies: for 10 pairs of host and dopant, HSE06's median error was 32%, and the meta-GGAs' 19 to 34%. In HSE06, Mo in In₂O₃ got no mass, and counts as a miss. P in Ge was within 1%, Sn in In₂O₃ about 10% too light, C in GaAs 45% too heavy, and Nb in SrTiO₃ 65% too light. Two labs' masses for Al in ZnO themselves differ by a factor of 1.8. The rise of the absorption edge, or of the Fermi level over the valence edge, missed our check: for 10 donors in oxides and GaN, HSE06's was always above the measured one, by a median of 0.24 eV, or 82%, and the meta-GGAs' by 0.23 to 0.29 eV. It had the right order in 39 of the 41 pairs of one lab's samples that differ by over 0.05 eV. The gap's narrowing by carriers missed our check: for Si in β-Ga₂O₃ and Zn in GaAs, HSE06 gave only about 12% of that inferred from measurements, and the meta-GGAs about 5%. In our tests on F in ZnO and Al in Si, a cutoff of 620 eV with finer grids moved the meta-GGAs' change of gap, Fermi level and mass by at most 1%. For Al in 54 atoms of Si, a finer k-mesh moved HSE06's by 3%, 1% and under 1%. The array's shape matters. For 147 dopants in two shapes of cell, scaled to one concentration, r²SCAN's change of gap differed by a median of 0.012 eV (28% of it), and for one in ten by over 0.04 eV, or more than its own size. Between two shapes of cell, for 120 donors and acceptors in r²SCAN, the dopant's effect on the Fermi level differed by a median of 0.006 eV (2% of its depth), and for one in ten by over 0.04 eV (9%). Its effect on the mass differed by under 4% of the mass for nine in ten.", "HSE06, a screened hybrid": {"k_mesh": "2×2×2, shifted off Γ", "spin": "It was run without spin.", "outcome": "Each dopant gives 1 free electron to the host's conduction band, or 1.1×10²¹ cm⁻³.", "undoped_gap_eV": 2.828, "gap_change_eV": -0.106, "conduction_edge": {"shift_eV": -0.127, "weight_kept_percent": 98, "on_the_dopant_percent": 1.0}, "valence_edge": {"shift_eV": -0.021, "weight_kept_percent": 95, "on_the_dopant_percent": 1.2}, "free_electrons": {"with_the_dopant": {"fermi_level_above_the_conduction_edge_eV": 1.347, "fermi_level_above_the_valence_edge_eV": 4.069, "absorption_edge's_rise_eV": 1.432, "optical_mass_in_electron_masses": 0.378, "unscreened_plasma_energy_eV": 2.05}, "undoped_in_a_uniform_background": {"gap_change_eV": -0.113, "fermi_level_above_the_conduction_edge_eV": 1.356, "absorption_edge's_rise_eV": 1.434, "optical_mass_in_electron_masses": 0.377, "unscreened_plasma_energy_eV": 2.05}, "undoped_with_rigid_bands": {"fermi_level_above_the_conduction_edge_eV": 1.317, "absorption_edge's_rise_eV": 1.507, "optical_mass_in_electron_masses": 0.386, "optical_mass_by_axis": {"across c": 0.416, "along c": 0.338}, "unscreened_plasma_energy_eV": 2.03, "states_at_the_fermi_level_per_eV_cm3": 1.7e+21}}, "band_at_the_fermi_surface": {"slope_over_the_undoped_band's": 1.02, "with_only_the_seven_nearest_put_down_to_the_array": 1.02, "with_the_array's_own_slowing": 1.01, "weight_kept_percent": 97, "on_the_dopant_percent": 1.4, "mostly_in_its_shell": "s", "on_the_replaced_atom_when_undoped_percent": 0.9}, "scattering_potential_for_electrons_eV_ang3": 53.0}, "r²SCAN, a meta-GGA": {"k_mesh": "4×4×4, shifted off Γ", "spin": "It was run without spin.", "outcome": "Each dopant gives 1 free electron to the host's conduction band, or 1.1×10²¹ cm⁻³.", "undoped_gap_eV": 1.787, "gap_change_eV": 0.004, "conduction_edge": {"shift_eV": -0.021, "weight_kept_percent": 98, "on_the_dopant_percent": 1.0}, "valence_edge": {"shift_eV": -0.025, "weight_kept_percent": 95, "on_the_dopant_percent": 0.9}, "free_electrons": {"with_the_dopant": {"fermi_level_above_the_conduction_edge_eV": 1.286, "fermi_level_above_the_valence_edge_eV": 3.077, "absorption_edge's_rise_eV": 1.481, "optical_mass_in_electron_masses": 0.406, "unscreened_plasma_energy_eV": 1.98}, "undoped_in_a_uniform_background": {"gap_change_eV": -0.007, "fermi_level_above_the_conduction_edge_eV": 1.297, "absorption_edge's_rise_eV": 1.481, "optical_mass_in_electron_masses": 0.404, "unscreened_plasma_energy_eV": 1.98}, "undoped_with_rigid_bands": {"fermi_level_above_the_conduction_edge_eV": 1.293, "absorption_edge's_rise_eV": 1.484, "optical_mass_in_electron_masses": 0.405, "optical_mass_by_axis": {"across c": 0.435, "along c": 0.356}, "unscreened_plasma_energy_eV": 1.98, "states_at_the_fermi_level_per_eV_cm3": 1.8e+21}, "rigid_bands'_change_with_spin_orbit_coupling": {"fermi_level's_depth_eV": -0.001, "optical_mass_percent": 0}}, "band_at_the_fermi_surface": {"slope_over_the_undoped_band's": 1.0, "with_only_the_seven_nearest_put_down_to_the_array": 1.0, "with_the_array's_own_slowing": 0.99, "weight_kept_percent": 97, "on_the_dopant_percent": 1.4, "mostly_in_its_shell": "p", "on_the_replaced_atom_when_undoped_percent": 1.0}, "scattering_potential_for_electrons_eV_ang3": 48.0}, "TASK, a meta-GGA made for band gaps": {"k_mesh": "4×4×4, shifted off Γ", "spin": "It was run without spin.", "outcome": "Each dopant gives 1 free electron to the host's conduction band, or 1.1×10²¹ cm⁻³.", "undoped_gap_eV": 2.653, "gap_change_eV": -0.021, "conduction_edge": {"shift_eV": -0.043, "weight_kept_percent": 98, "on_the_dopant_percent": 1.1}, "valence_edge": {"shift_eV": -0.022, "weight_kept_percent": 95, "on_the_dopant_percent": 0.9}, "free_electrons": {"with_the_dopant": {"fermi_level_above_the_conduction_edge_eV": 1.204, "fermi_level_above_the_valence_edge_eV": 3.836, "absorption_edge's_rise_eV": 1.377, "optical_mass_in_electron_masses": 0.414, "unscreened_plasma_energy_eV": 1.96}, "undoped_in_a_uniform_background": {"gap_change_eV": -0.021, "fermi_level_above_the_conduction_edge_eV": 1.215, "absorption_edge's_rise_eV": 1.388, "optical_mass_in_electron_masses": 0.412, "unscreened_plasma_energy_eV": 1.96}, "undoped_with_rigid_bands": {"fermi_level_above_the_conduction_edge_eV": 1.21, "absorption_edge's_rise_eV": 1.403, "optical_mass_in_electron_masses": 0.413, "optical_mass_by_axis": {"across c": 0.442, "along c": 0.366}, "unscreened_plasma_energy_eV": 1.96, "states_at_the_fermi_level_per_eV_cm3": 1.8e+21}}, "band_at_the_fermi_surface": {"slope_over_the_undoped_band's": 1.0, "with_only_the_seven_nearest_put_down_to_the_array": 1.0, "with_the_array's_own_slowing": 0.99, "weight_kept_percent": 96, "on_the_dopant_percent": 1.5, "mostly_in_its_shell": "s", "on_the_replaced_atom_when_undoped_percent": 0.9}, "scattering_potential_for_electrons_eV_ang3": 58.0}, "LAK, a meta-GGA made for gaps and bonding": {"k_mesh": "4×4×4, shifted off Γ", "spin": "It was run without spin.", "outcome": "Each dopant gives 1 free electron to the host's conduction band, or 1.1×10²¹ cm⁻³.", "undoped_gap_eV": 2.197, "gap_change_eV": 0.011, "conduction_edge": {"shift_eV": -0.015, "weight_kept_percent": 98, "on_the_dopant_percent": 1.0}, "valence_edge": {"shift_eV": -0.026, "weight_kept_percent": 95, "on_the_dopant_percent": 0.8}, "free_electrons": {"with_the_dopant": {"fermi_level_above_the_conduction_edge_eV": 1.242, "fermi_level_above_the_valence_edge_eV": 3.451, "absorption_edge's_rise_eV": 1.446, "optical_mass_in_electron_masses": 0.409, "unscreened_plasma_energy_eV": 1.97}, "undoped_in_a_uniform_background": {"gap_change_eV": -0.002, "fermi_level_above_the_conduction_edge_eV": 1.253, "absorption_edge's_rise_eV": 1.443, "optical_mass_in_electron_masses": 0.407, "unscreened_plasma_energy_eV": 1.97}, "undoped_with_rigid_bands": {"fermi_level_above_the_conduction_edge_eV": 1.25, "absorption_edge's_rise_eV": 1.442, "optical_mass_in_electron_masses": 0.408, "optical_mass_by_axis": {"across c": 0.438, "along c": 0.358}, "unscreened_plasma_energy_eV": 1.97, "states_at_the_fermi_level_per_eV_cm3": 1.8e+21}}, "band_at_the_fermi_surface": {"slope_over_the_undoped_band's": 1.0, "with_only_the_seven_nearest_put_down_to_the_array": 1.0, "with_the_array's_own_slowing": 0.99, "weight_kept_percent": 97, "on_the_dopant_percent": 1.3, "mostly_in_its_shell": "p", "on_the_replaced_atom_when_undoped_percent": 0.9}, "scattering_potential_for_electrons_eV_ang3": 48.0}, "agreement": "The methods agree on the number of free carriers. At the undoped lattice the gap narrows in HSE06 and TASK, and changes by no more than 0.01 eV in r²SCAN, and widens in LAK. Against the rigid bands', the optical mass changes by no more than 8% in HSE06, r²SCAN, TASK and LAK."}, "run_times": ["PBEsol relaxation of a doped cell in VASP, 6 runs (72 atoms): 263 to 504 s each on 8 vCPUs (AMD EPYC, Intel Xeon).", "r²SCAN relaxation of a doped cell in VASP, 4 runs (72 atoms): 1,186 to 3,429 s each on 32 vCPUs (AMD EPYC).", "r²SCAN bands of the doped cell in VASP (72 atoms): 856 s on 32 vCPUs (AMD EPYC).", "r²SCAN stress of the doped cell in VASP (72 atoms): 1,152 s on 32 vCPUs (AMD EPYC).", "r²SCAN stress of the undoped cell in VASP (72 atoms): 1,057 s on 32 vCPUs (AMD EPYC).", "r²SCAN bands of the undoped cell in VASP (72 atoms): 1,164 s on 32 vCPUs (AMD EPYC).", "r²SCAN bands of the undoped cell with carriers in a uniform background in VASP (72 atoms): 781 s on 32 vCPUs (AMD EPYC).", "TASK bands of the doped cell in VASP (72 atoms): 883 s on 32 vCPUs (AMD EPYC).", "TASK bands of the undoped cell in VASP (72 atoms): 666 s on 32 vCPUs (AMD EPYC).", "TASK bands of the undoped cell with carriers in a uniform background in VASP (72 atoms): 576 s on 32 vCPUs (AMD EPYC).", "LAK bands of the doped cell in VASP (72 atoms): 959 s on 32 vCPUs (AMD EPYC).", "LAK bands of the undoped cell in VASP (72 atoms): 1,071 s on 32 vCPUs (Intel Xeon).", "LAK bands of the undoped cell with carriers in a uniform background in VASP (72 atoms): 673 s on 32 vCPUs (AMD EPYC).", "HSE06 bands of the doped cell in VASP (72 atoms): 8,089 s on 32 vCPUs (AMD EPYC).", "HSE06 bands of the undoped cell in VASP (72 atoms): 6,934 s on 32 vCPUs (AMD EPYC).", "HSE06 bands of the undoped cell with carriers in a uniform background in VASP (72 atoms): 5,970 s on 32 vCPUs (AMD EPYC)."]}